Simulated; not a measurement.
{"formula": "NdB6", "space_group": "Pm-3m", "property": "the elastic constants, and the bulk, shear and Young's moduli", "method": {"name": "small strains, starting from the crystal as relaxed in revPBE", "program": "our DFT code", "run_in": "revPBE", "as_run": ["Our DFT code strained the relaxed crystal, in revPBE."], "in_general": "The cell is strained slightly along each independent direction, its atoms are relaxed, and the elastic constants are read from the stresses, in the ground state's own method and magnetic order. The moduli are Hill's means for a dense polycrystal at 0 K. They say how a perfect crystal gives at first, and nothing of when it yields or breaks. Our DFT code, VASP or ABINIT gives the forces and stresses, and our own scripts fit the constants to them. Outside our DFT code they also relax the atoms, and they correct VASP's stress for its cutoff.", "caveats": ["Our PAW files hold the 4f electrons of Nd in the core, as those of a trivalent ion, so its 4f moments and levels are left out unless a method treats that shell by name."]}, "notes": ["Our DFT code strained the relaxed crystal, in revPBE."], "caution": "Some of these results are doubtful; see the notes after them.", "values": {"bulk_modulus_in_GPa": 169, "shear_modulus_in_GPa": 105, "Young's_modulus_in_GPa": 261}, "structure": {"cell": {"a": 4.156}, "sites": [["Nd", "1a", 0, 0, 0], ["B", "6f", 0.1996, 0.5, 0.5]], "relaxed_in": "revPBE", "starting_structure": "a measured one from the Crystallography Open Database"}, "notes_on_the_results": {"notes": ["Elastic constants in GPa (atoms relaxed under strains of about 2%): C₁₁ = 448, C₁₂ = 29.9, C₄₄ = 63.5.", "A polycrystal, by Hill's mean: bulk modulus 169 GPa, shear modulus 105 GPa, Young's modulus 261 GPa, Poisson's ratio 0.24. The crystal is so anisotropic that the mean is only a rough guide, since Reuss's and Voigt's bounds put the shear modulus between 88.0 and 122 GPa."]}, "run_times": {"this_calculation": ["Our DFT code, revPBE relaxation in a fixed cell for the elastic constants, 2 runs (7 atoms, 16×16×16 k-mesh, 5 steps): 10 to 11 s each on 16 vCPUs (AMD EPYC)."]}}